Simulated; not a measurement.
{"series": "on α-cristobalite SiO₂(101) with 4.9 single silanols per nm²: first M(NEtMe)₄ binds at O–H and loses NEtMe as HNEtMe; and in this step the radical OH replaces the grafted group's NEtMe, which leaves as a radical", "what_changes": "the central atom M", "about": "These values are gathered from the members' own records, and the series may have further members that aren't given here. A pair of members is compared in the methods that have both. The methods disagree on it if two put it in opposite orders, each by more than any stated margin, and it's otherwise too close to tell if one is within that margin. Signs are counted likewise. A percentage is null where the mean size is within the margin. Agreement between methods doesn't show that they're right.", "quantities": [{"quantity": "the reaction energy, in eV", "methods_and_checks": ["Plane-wave PAW DFT on slabs in the DFT code, with no zero-point terms. A learned potential proposed the structures, r²SCAN+rVV10 converged them, and any other method is a single point on those. This sort of step hasn't been checked against measurements. Where 17 of our saddles' energies from the gas were set against experiments, mostly for small molecules on silicon and metals, r²SCAN+rVV10 was off by 0.38 eV on average (70% of their mean size), and too low in 16. On the same structures the error was 0.30 eV (55%) in rev-vdW-DF2, 0.28 eV (51%) in RPBE. RPBE has no dispersion term, so can put a state that dispersion binds, as it does a large adsorbed molecule, far too high. The methods' agreement is therefore also counted without it."], "members": [{"member": "Hf", "r²SCAN+rVV10": -1.75, "HSE06-D3(BJ)": -1.65, "rev-vdW-DF2": -1.79, "RPBE": -2.37, "ωB97M-V": -1.61}, {"member": "Zr", "r²SCAN+rVV10": -1.76, "HSE06-D3(BJ)": -1.66, "rev-vdW-DF2": -1.8, "RPBE": -2.37, "ωB97M-V": -1.64}], "agreement": {"margin": 0.03, "all methods but RPBE": {"on_each_member's_sign": {"agree": 2, "disagree": 0}, "on_each_pair's_order": {"agree": 0, "disagree": 0, "too_close_to_tell": 1}}, "all methods": {"on_each_member's_sign": {"agree": 2, "disagree": 0}, "on_each_pair's_order": {"agree": 0, "disagree": 0, "too_close_to_tell": 1}}, "HSE06-D3(BJ) against r²SCAN+rVV10": {"on_each_member's_sign": {"agree": 2, "disagree": 0}, "on_each_pair's_order": {"agree": 0, "disagree": 0, "too_close_to_tell": 1}, "mean_difference": 0.1, "mean_absolute_difference_as_percent_of_the_mean_size": 5.7, "mean_absolute_difference_in_changes_between_members_as_percent_of_their_mean_size": null}, "rev-vdW-DF2 against r²SCAN+rVV10": {"on_each_member's_sign": {"agree": 2, "disagree": 0}, "on_each_pair's_order": {"agree": 0, "disagree": 0, "too_close_to_tell": 1}, "mean_difference": -0.04, "mean_absolute_difference_as_percent_of_the_mean_size": 2.3, "mean_absolute_difference_in_changes_between_members_as_percent_of_their_mean_size": null}, "ωB97M-V against r²SCAN+rVV10": {"on_each_member's_sign": {"agree": 2, "disagree": 0}, "on_each_pair's_order": {"agree": 0, "disagree": 0, "too_close_to_tell": 1}, "mean_difference": 0.13, "mean_absolute_difference_as_percent_of_the_mean_size": 7.4, "mean_absolute_difference_in_changes_between_members_as_percent_of_their_mean_size": null}, "RPBE against r²SCAN+rVV10": {"on_each_member's_sign": {"agree": 2, "disagree": 0}, "on_each_pair's_order": {"agree": 0, "disagree": 0, "too_close_to_tell": 1}, "mean_difference": -0.615, "mean_absolute_difference_as_percent_of_the_mean_size": 35.0, "mean_absolute_difference_in_changes_between_members_as_percent_of_their_mean_size": null}}}]}